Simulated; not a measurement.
{"formula": "SnV4S8", "space_group": "F-43m", "property": "altermagnetism and spin splitting", "method": {"name": "r²SCAN", "program": "dft", "known_error": "Its classing of a given order agreed with a second analysis for all 137 antiferromagnets in our tests, so it is as sure as the calculated order and structure."}, "notes": ["These values belong to the calculated collinear order, which may well not be the real one, and another order would have others.", "The values leave out spin–orbit coupling.", "The remaining notes are on the crystal's structure and ground state.", "r²SCAN can choose the wrong magnetic order, or give one to a crystal that really has none."], "caution": "The crystal's structure or ground state is in some doubt; see the notes after the results.", "structure": {"cell": {"a": 9.986}, "sites": [["Sn", "4a", 0, 0, 0], ["V", "16e", 0.3924, 0.3924, 0.3924], ["S", "16e", 0.1396, 0.1396, 0.1396], ["S", "16e", 0.6236, 0.6236, 0.6236]], "relaxed_in": "r²SCAN", "starting_structure": "a calculated one, made by putting other elements into a structure from the Materials Project or the Crystallography Open Database and relaxing it with the learned potential PET-OMat"}, "values": {"is_altermagnet": false, "largest_spin_moment_within_a_sphere_μB": 1.45, "best_other_order_less_best_altermagnet_meV_per_magnetic_atom": -11}, "ground_state": {"method": "r²SCAN", "program": "dft", "energy_above_hull_meV_per_atom": 12, "magnetic_order": "antiferromagnetic"}, "notes_on_the_results": {"notes": ["In the calculated order, spins are opposed in 2/3 of the V–V pairs at 3.04 Å and in none at 4.02 Å. The real crystal's pattern can be another.", "It isn't an altermagnet, since a translation takes one spin's atoms to the other's, which makes the two spins' bands the same at every k-point. Of the orders that were searched, the best altermagnet lies 11 meV per V higher. That compares the best order of each sort on the structure and k-points of the search's rougher runs, and so leaves out what each gains by relaxing.", "The remaining notes are on the crystal's structure and ground state.", "In its magnetic order, a distortion strains the crystal by up to 1.1% and shifts atoms by up to 0.04 Å, which is averaged out in the structure that is given.", "Calculated moments can open a gap as narrow as this crystal's in one that is really a metal, as r²SCAN's do in TaSe₂, though a real gap may also be wider."]}}